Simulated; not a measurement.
{"formula": "Sc2RhSn6", "space_group": "Cmmm", "property": "Bader charges", "method": {"name": "r²SCAN, with Bader's analysis of the density", "program": "our DFT code", "known_error": "In our tests on over 100 crystals, our DFT code's and VASP's mean charges of an element differed by 0.01 e in the median, and by about 0.3 e at most, in perchlorates, where our DFT code's match a calculation with all the electrons."}, "notes": ["Sites are numbered by element in the order of the structure's list, and are given only where an element's atoms differ by 0.05 e or more.", "A Bader charge is not an oxidation state: in a salt it's usually smaller, and in an alloy it also counts how the atoms share the space.", "Our own script averages the atoms' charges, and gives any maximum of the density on a bond between two like atoms of a non-metal or metalloid to those atoms.", "Electrons between the atoms, as in an electride, count as an atom's unless the density has a maximum there.", "The values leave out spin–orbit coupling.", "The remaining notes are on the crystal's structure and ground state.", "r²SCAN puts grey tin, the reference for Sn, about 0.1 eV per atom too far below white tin, the metal (against the real difference in Mehl et al., arXiv:2010.07168). So a metal's formation energy can be about 0.1 eV too high for each Sn atom, as our fit to measured intermetallics also finds, with a wide scatter. That changes its energy above the hull only where elemental Sn is a competing phase."], "values": {"mean_charges_e": {"Sc": 1.44, "Rh": -0.95, "Sn": -0.32}, "charges_of_unlike_sites_e": {"Sn1": -0.03, "Sn2": 0.0, "Sn3": -0.93}, "mean_basin_volumes_Å3": {"Sc": 13.1, "Rh": 20.4, "Sn": 26.6}}, "structure": {"cell": {"a": 4.284, "b": 22.301, "c": 4.318}, "sites": [["Sc", "4i", 0, 0.181, 0], ["Rh", "2c", 0.5, 0, 0.5], ["Sn", "4i", 0, 0.4247, 0], ["Sn", "4j", 0, 0.0754, 0.5], ["Sn", "4j", 0, 0.2952, 0.5]], "relaxed_in": "r²SCAN", "starting_structure": "a calculated one, made by putting other elements into a structure from the Materials Project or the Crystallography Open Database and relaxing it with the learned potential PET-OMat"}, "ground_state": {"method": "r²SCAN", "program": "our DFT code", "energy_above_hull_meV_per_atom": 25, "magnetic_order": "none"}, "run_times": {"this_property": ["Our DFT code, r²SCAN single point with Bader charges (9 atoms, 480 k-points): 28 s on 4 vCPUs (AMD EPYC)."]}}